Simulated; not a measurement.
{"formula": "CoF2", "space_group": "P4_2/mnm", "property": "the elastic constants, and the bulk, shear and Young's moduli, in a hybrid", "method": {"name": "small strains in a hybrid, starting from the crystal as relaxed in r²SCANh", "program": "dft", "run_in": "r²SCANh", "as_run": ["The DFT code strained the relaxed crystal in r²SCANh. Its stresses aren't corrected for its coarse k-mesh, since r²SCAN may not hold this insulator's state."], "in_general": "The crystal is strained slightly along each independent direction, in the hybrid that relaxed it and its own magnetic order. Each cell's atoms are relaxed on a coarse k-mesh, and r²SCAN's change of stress on a fine one corrects for that, except in a magnetic or correlated insulator, or where a strain nearly closes r²SCAN's gap. The moduli are Hill's means at 0 K. The DFT code relaxes the crystal and each strained cell's atoms, and gives the stresses. Our own scripts combine them and fit the constants."}, "notes": ["The DFT code strained the relaxed crystal in r²SCANh. Its stresses aren't corrected for its coarse k-mesh, since r²SCAN may not hold this insulator's state."], "caution": "Some of these results are doubtful; see the notes after them.", "structure": {"cell": {"a": 4.665, "c": 3.178}, "sites": [["Co", "2a", 0, 0, 0], ["F", "4f", 0.3041, 0.3041, 0]], "relaxed_in": "r²SCANh", "starting_structure": "a measured one from the Crystallography Open Database"}, "values": {"bulk_modulus_in_GPa": 120, "shear_modulus_in_GPa": 34, "Young's_modulus_in_GPa": 94}, "notes_on_the_results": {"notes": ["Elastic constants in GPa (atoms relaxed under strains of about 1%, x along a and y in the plane of a and b): C₁₁ = 130, C₁₂ = 115, C₁₃ = 97.3, C₃₃ = 214, C₄₄ = 40.0, C₆₆ = 93.9.", "A polycrystal, by Hill's mean: bulk modulus 120 GPa, shear modulus 34.2 GPa, Young's modulus 93.8 GPa, Poisson's ratio 0.37. The crystal is so anisotropic that the mean is only a rough guide, since Reuss's and Voigt's bounds put the shear modulus between 22.8 and 45.7 GPa."]}, "run_times": {"this_calculation": ["r²SCANh relaxation in a fixed cell for the elastic constants, 5 runs (6 atoms, 64 k-points, spin-polarised): from 7 s (1 step) to 25 s (3 steps) on 16 vCPUs, summing to 81 s."]}}